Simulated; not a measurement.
{"formula": "RaSrPb2O6", "space_group": "Pmc2_1", "property": "refractive index and optical absorption", "method": {"name": "r²SCAN by independent particles, moved to HSE06's gap, without excitons, local fields, phonons or spin–orbit coupling", "program": "dft", "known_error": "In our tests on 54 crystals with direct gaps over 1.2 eV, it missed the refractive index measured below the gap by 3% on average, while Abbe numbers were about a quarter too high, and absorption near the edge was often only half the measured."}, "notes": ["If p, d or f levels of Pb form a band edge, spin–orbit coupling mixes them, which can brighten a weak or forbidden transition, though not one that parity forbids.", "The remaining notes are on the crystal's structure and ground state.", "Nearly all the compounds of Ra from which the hull is built are copies of like elements' compounds, so a missing competing phase is likelier than usual."], "structure": {"cell": {"a": 8.556, "b": 6.029, "c": 6.055}, "sites": [["Ra", "2a", 0, 0.2434, 0], ["Sr", "2b", 0.5, 0.2529, 0.0611], ["Pb", "4c", 0.2573, 0.2496, 0.5223], ["O", "2a", 0, 0.2982, 0.5212], ["O", "2b", 0.5, 0.1642, 0.4857], ["O", "4c", 0.2289, 0.0385, 0.2325], ["O", "4c", 0.3007, 0.4655, 0.8041]], "relaxed_in": "r²SCAN", "starting_structure": "a guess, made by putting other elements into another crystal's structure, with its cell estimated from like compounds, by learned potentials and a fit to DFT's volumes"}, "values": {"refractive_index_at_long_wavelengths": 2.53, "electronic_permittivity": 6.38, "refractive_index_at_589_nm": 2.48, "refractive_index_at_589_nm_by_polarisation": {"along a": 2.42, "along b": 2.52, "along c": 2.49}, "birefringence_at_long_wavelengths": 0.021, "birefringence_at_589_nm": 0.104, "abbe_number": null, "onset_of_direct_absorption_at_1_per_μm_eV": 1.27, "onset_above_band_gap_eV": 0.39, "onset_of_direct_absorption_at_10_per_μm_eV": 1.68, "direct_absorption_at_589_nm_per_μm": 15, "efficiency_of_an_ideal_solar_cell_0.5_μm_thick_by_direct_absorption_percent": 22.2}, "ground_state": {"method": "r²SCAN", "program": "dft", "energy_above_hull_meV_per_atom": 20, "magnetic_order": "none"}, "notes_on_the_results": {"notes": ["Every transition is moved up by 0.26 eV, which makes the least direct gap 0.88 eV, as in HSE06. That is also its band gap.", "The transition across r²SCAN's least direct gap, at Γ, is forbidden or nearly so: its Kane energy 2|p|²/m is under 0.01 eV. The first transition at that point whose mean Kane energy is 1 eV or more lies 0.44 eV higher.", "Direct absorption that is under 1 per μm, but can still matter in a thick piece, begins at the least direct gap of 0.88 eV.", "The polarisations' onsets lie close together: their spread, from where one reaches 1 per μm to where all do, is 0.08 eV.", "Up to 8 eV, the mean ε₂, smoothed by 0.1 eV, has peaks of 3.6 at 1.9 eV and 4.2 at 4.9 eV.", "Light of 589 nm lies above the direct gap, so the index there is the real part of a complex one, which we haven't tested and which can change fast with the wavelength. The mean index doesn't rise from 656 nm to 486, where it is 2.63 and 2.34, so it has no Abbe number.", "Sunlight (AM1.5G) offers 52.1 mA/cm² above the band gap of 0.88 eV, of which a film 500 nm thick on a mirror, with no reflection at its front, absorbs 41.3. With only the radiative loss of a perfect absorber with that gap, a film's efficiency would be 22.2%.", "The onsets share the error of HSE06's gap. In our tests on 27 semiconductors to which it gave under 1 eV, HSE06 missed the measured gap by 0.2 eV on average.", "The remaining notes are on the crystal's structure and ground state.", "At its size, the gap in r²SCAN is typically 20 to 40% too narrow, by our tests, and can be under half the real one."]}, "run_times": {"this_property": ["HSE06 single point with band energies (20 atoms, 54 k-points, bands at 8 k-points): 35 s on 32 vCPUs (AMD EPYC).", "r²SCAN single point with independent-particle optics, 2 runs (20 atoms, 96 k-points): 35 s (1 k-point for the optics, 47 empty bands) and 10 min (85 empty bands, k·p interpolation between the k-points) on 4 vCPUs (AMD EPYC).", "Together these used 62 vCPU-minutes."]}}